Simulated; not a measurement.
{"formula": "CaMgNiF6", "space_group": "P-31c", "property": "magnetic ordering temperature, exchange couplings and magnons", "method": {"name": "r²SCAN+U (U = 2.4 eV on Ni) fit to collinear orders' energies, with a classical Monte Carlo", "program": "The DFT code and UppASD 6.0.2", "known_error": "On oxides and fluorides with a U it was mostly too low, and came within a quarter of the measured ordering temperature for 7 of 9 in our first test but only 1 of 11 in a second, where it gave 0.1 to 2 times the measured one, and it was far too high for a ferromagnetic iodide."}, "notes": ["These values belong to the calculated collinear order, which may well not be the real one, and another order would have others.", "The couplings are from the energies of collinear orders, with the relaxed crystal held. 10 runs were made, in cells of up to 36 atoms. The k-meshes have 24 to 48 points.", "The remaining notes are on the crystal's structure and ground state.", "In our tests on five chlorides and bromides, the gap in r²SCAN with a U was up to 1.5 eV too narrow. We have tested no fluoride, whose gap may be several eV too narrow.", "r²SCAN+U can choose the wrong magnetic order, or give one to a crystal that really has none."], "caution": "The crystal's structure or ground state is in some doubt; see the notes after the results.", "values": {"curie_temperature_K": null}, "structure": {"cell": {"a": 5.177, "c": 9.76}, "sites": [["Ca", "2b", 0, 0, 0], ["Mg", "2c", "1/3", "2/3", 0.25], ["Ni", "2d", "2/3", "1/3", 0.25], ["F", "12i", 0.0036, 0.3555, 0.139]], "relaxed_in": "r²SCAN+U (U = 2.4 eV on Ni)", "starting_structure": "a calculated one from the Alexandria database"}, "ground_state": {"method": "r²SCAN+U", "program": "dft", "energy_above_hull_meV_per_atom": 20, "magnetic_order": "ferromagnetic", "kind_of_order_is_decided_in_this_method": false}, "notes_on_the_results": {"notes": ["They are fitted to E = −Σ J e·e over pairs of unit vectors, so a positive J favours parallel spins. There are 3 couplings, out to 7.7 Å, which take in those of longer bonds. The fit misses the energies by 0.00 meV per spin, where those energies span 0.03 meV per spin. The spins are Ni 2.0 μB, by the orders' net moments.", "No coupling reaches 0.01 meV, so its spins are as good as free, and there are no values.", "The remaining notes are on the crystal's structure and ground state.", "The magnetic order is undecided, since the lowest states are too close to rank with confidence."]}, "run_times": {"this_property": ["r²SCAN+U single point, 2 runs (18 atoms, 48 k-points, spin-polarised): 11 to 16 s each on 4 vCPUs (AMD EPYC).", "r²SCAN+U single point, 8 runs (36 atoms, spin-polarised): from 12 s to 24 s (both of those: 24 k-points) on 16 vCPUs (AMD EPYC), summing to 2.0 min.", "Together these used 34 vCPU-minutes."]}}